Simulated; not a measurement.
{"formula": "Zr3CS3", "space_group": "P2_1/m", "property": "orbital make-up of the electronic states", "method": {"name": "r²SCAN, with Löwdin's projections of the states", "program": "our DFT code", "known_error": "In our tests on 61 crystals, our DFT code and VASP agreed within 0.05 eV on a centre and 1 point on a share nine times in ten, but another choice of orbitals often changes a share by 10 to 60% of itself, and typically moves a centre by 0.1 eV, or by 0.3 for an early metal's d and 0.7 for a metal's p."}, "notes": ["Our DFT code projects the states on free atoms' orbitals, made orthogonal by Löwdin's method, and our own script averages over energy, so counts and shares are approximate.", "A shell's centre is the mean energy of the middle 80% of its filled states, over all its element's atoms, and its marks are the means around their 10% and 90% points. Its count includes its share of the bonds, so a formally empty shell has one too.", "Energies are from the Fermi level, and states are counted down to −17 eV. A shell may have gaps between its marks, so its centre is a mean and needn't be a level. Weight in a distant band can pull a mark far out, and the centre too.", "Densities of states are of both spins, and are converged to about 5%, except beside narrow peaks and in dips. Those at the Fermi level are averaged over about 0.1 eV, so beside a steep edge they take in its tail.", "The rest of the states lies in shells that aren't named, such as most elements' outer s, or in no orbital, as between the atoms. Most metals' empty p shells aren't projected on, so their neighbours' counts and shares take in part of that weight."], "values": {"filled_shells": {"Zr 4d": {"electrons_per_atom": 2.8, "centre_eV": null, "lower_mark_eV": null, "upper_mark_eV": -0.8}, "C 2p": {"electrons_per_atom": 3.3, "centre_eV": -3.49, "lower_mark_eV": -4.9, "upper_mark_eV": -2.6}, "S 3p": {"electrons_per_atom": 4.6, "centre_eV": -3.88, "lower_mark_eV": -5.6, "upper_mark_eV": -2.1}}, "states_at_the_fermi_level_per_eV_per_atom": 0.22, "mean_states_per_eV_per_atom_in_ranges_from_the_fermi_level": {"−1.5 to 0 eV": 0.19, "−0.3 to 0 eV": 0.18, "0 to 0.3 eV": 0.19, "0 to 1.5 eV": 0.36}, "shares_at_the_fermi_level_percent": {"Zr 4d": 80, "S 3p": 14, "C 2p": 3, "the rest": 3}, "states_at_the_fermi_level_per_eV_per_atom_of_its_element": {"Zr 4d": 0.42, "C 2p": 0.041, "S 3p": 0.073}}, "structure": {"cell": {"a": 7.243, "b": 3.526, "c": 10.055, "beta": 91.32}, "sites": [["Zr", "2e", 0.1, 0.25, 0.3876], ["Zr", "2e", 0.1249, 0.25, 0.8548], ["Zr", "2e", 0.6651, 0.25, 0.3749], ["C", "2e", 0.1241, 0.25, 0.6262], ["S", "2e", 0.1312, 0.25, 0.1267], ["S", "2e", 0.6223, 0.25, 0.6294], ["S", "2e", 0.626, 0.25, 0.1256]], "relaxed_in": "r²SCAN", "starting_structure": "a calculated one from the Alexandria database"}, "ground_state": {"method": "r²SCAN", "program": "our DFT code", "energy_above_hull_meV_per_atom": 13, "magnetic_order": "none"}, "notes_on_the_results": {"notes": ["Part of Zr 4d lies far down, among the s bands, which pull its lower mark down to −9.7 eV, and can pull its centre too, which comes out at −3.83 eV, so neither is given as a value.", "Within 1.5 eV of the Fermi level the density of states, per eV and atom and averaged over about 0.1 eV, is highest (0.45) at +0.65 eV. Within 1.5 eV of the Fermi level it is lowest (0.11) at −1.40 eV."]}, "run_times": {"this_property": ["Our DFT code, r²SCAN single point with density of states (14 atoms, 200 k-points, 1,197-point k-mesh for the density of states): 38 s on 16 vCPUs (AMD EPYC)."]}}